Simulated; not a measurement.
{"material": "amorphous Si₀.₆In₀.₄O₁.₈ on 4H-SiC", "family": "amorphous insulators on GaN and silicon carbide", "design": {"channel": "4H-SiC", "host": "Si", "guest": "In", "share": 0.4, "nitrogen": 0}, "what": "one cell of amorphous Si₀.₆In₀.₄O₁.₈", "formula": "In16O72Si24", "method": "Quenched from the melt with the learned potential PET-MAD, which also gave the vibrations, and relaxed with its cell in r²SCAN (our DFT code). The gap with vibrations is from one snapshot, so its difference from the gap at rest is noisy. A gap is at Γ. It passes over one filled level for every 20 anions, and up to as many empty ones that are spread over fewer than ten atoms. The optical permittivity is from r²SCAN in VASP.", "check_against_measurements": {"summary": "Barriers for holes were compared with 18 photoemission values from three groups, mostly of simple oxides on GaN. A change of insulator within one group's values was 0.63 eV off, against 1.03 eV for predicting no change, but among the metal oxides alone it was hardly better than predicting no change. Barriers for electrons failed the same check (1.6 eV off, no better than no change), and oxynitrides, the interface's own dipole and the other properties are unchecked.", "properties": {"barrier for holes": {"bar": "missed, with an error in a change of 0.63 eV, where 0.5 was allowed and predicting no change gives 1.03", "least_change_taken_as_resolved": "0.65 eV"}}, "failed": {"barrier for electrons": "an error in a change of 1.63 eV, against a bar of 0.50 and 1.60 for predicting no change"}}, "known_limit": "Against 12 measured cases on GaN and SiC, ten of this method's conduction edges were within about 0.8 eV, as often high as low. MgO's was about 3 eV too low, and that of an oxide of Al and Ti 1.5 eV too high. So a change in the barrier for electrons between insulators was no better than predicting none.", "caveats": ["By our own rule, a cell is partly crystallised if its cations' strongest Bragg peak is over half a perfect crystal's. Glassy ones have 0.15 to 0.4 of it, and some lie between.", "The hybrid's gaps of these glasses can miss those of real films by about 2 eV either way. Silica's is 9.9 eV against a measured 8.9 (Afanas'ev and Stesmans, 2000), and MgO's barriers on GaN are 2.3 eV for holes and 0.1 for electrons, against a measured 1.2 and 2.8 (Supardan and colleagues, 2019)."], "quench_ps": 13.8, "partly_crystallised": false, "density_g_cm3": 3.746, "optical_permittivity_zz": 2.695, "gap_ev": {"r2scan": 3.029, "hse06": 4.116, "dielectric_dependent_pbe0": 6.072, "dielectric_dependent_pbe0_with_vibrations": 5.708}, "cations": {"In": {"anions_around": 5.188, "median_bond_angstrom": 2.14}, "Si": {"anions_around": 4.0, "median_bond_angstrom": 1.627}}, "largest_force_left_ev_angstrom": 0.053, "structure_from_learned_potential": {"lattice_angstrom": [[11.793, 0.0, 0.0], [0.0, 11.793, 0.0], [0.0, 0.0, 11.793]], "sites_fractional": [["O", 0.5766, 0.4986, 0.2436], ["In", 0.3501, 0.0453, 0.9378], ["In", 0.2373, 0.7782, 0.8116], ["In", 0.0969, 0.4313, 0.1125], ["Si", 0.9869, 0.1716, 0.1445], ["O", 0.3816, 0.1351, 0.7594], ["O", 0.9251, 0.397, 0.4363], ["O", 0.7013, 0.1865, 0.9674], ["Si", 0.6684, 0.7854, 0.0418], ["O", 0.3535, 0.8391, 0.3697], ["O", 0.8194, 0.9752, 0.2095], ["Si", 0.476, 0.5348, 0.5857], ["In", 0.6889, 0.4124, 0.7666], ["O", 0.1022, 0.1683, 0.4505], ["O", 0.1975, 0.8401, 0.2091], ["O", 0.7745, 0.9269, 0.732], ["O", 0.1374, 0.8624, 0.4324], ["O", 0.1774, 0.8999, 0.9654], ["O", 0.1357, 0.4457, 0.305], ["In", 0.9248, 0.9269, 0.0713], ["Si", 0.114, 0.5629, 0.3747], ["Si", 0.2538, 0.6072, 0.0119], ["In", 0.857, 0.9928, 0.5887], ["In", 0.0847, 0.9904, 0.8252], ["O", 0.7723, 0.7534, 0.3987], ["O", 0.0744, 0.2718, 0.1797], ["Si", 0.2059, 0.4318, 0.8473], ["O", 0.0326, 0.8209, 0.7767], ["O", 0.824, 0.9925, 0.4183], ["In", 0.7741, 0.0722, 0.834], ["O", 0.7158, 0.7328, 0.6159], ["Si", 0.485, 0.804, 0.84], ["O", 0.8111, 0.1478, 0.6792], ["O", 0.5596, 0.3319, 0.8696], ["O", 0.1669, 0.4901, 0.7286], ["O", 0.6323, 0.8649, 0.1478], ["Si", 0.881, 0.5233, 0.4206], ["O", 0.754, 0.3866, 0.0912], ["Si", 0.0762, 0.1641, 0.5832], ["O", 0.6728, 0.6526, 0.0919], ["Si", 0.2169, 0.8022, 0.3429], ["O", 0.783, 0.8343, 0.9863], ["Si", 0.2392, 0.854, 0.0786], ["Si", 0.0035, 0.6598, 0.9957], ["O", 0.9212, 0.1644, 0.2711], ["O", 0.3036, 0.7349, 0.0373], ["O", 0.7535, 0.5195, 0.368], ["O", 0.4049, 0.9965, 0.5306], ["Si", 0.821, 0.7282, 0.523], ["Si", 0.6746, 0.2102, 0.4263], ["O", 0.5998, 0.113, 0.7978], ["O", 0.2268, 0.5423, 0.124], ["O", 0.2008, 0.6654, 0.3438], ["O", 0.9803, 0.5939, 0.35], ["O", 0.8052, 0.2142, 0.4765], ["Si", 0.8454, 0.26, 0.6015], ["O", 0.6981, 0.1327, 0.312], ["O", 0.5285, 0.9531, 0.3271], ["O", 0.8699, 0.6009, 0.5355], ["O", 0.6676, 0.5557, 0.866], ["O", 0.5619, 0.8452, 0.4991], ["O", 0.5943, 0.1569, 0.5204], ["O", 0.3391, 0.5176, 0.5817], ["O", 0.0037, 0.7743, 0.0678], ["O", 0.4755, 0.5491, 0.0461], ["O", 0.0271, 0.0392, 0.6278], ["O", 0.7763, 0.3715, 0.6299], ["In", 0.7905, 0.5294, 0.9931], ["Si", 0.5691, 0.2007, 0.9053], ["Si", 0.454, 0.9124, 0.4389], ["O", 0.2109, 0.9238, 0.7151], ["O", 0.8996, 0.2154, 0.0475], ["O", 0.1997, 0.1243, 0.8731], ["O", 0.114, 0.398, 0.9384], ["O", 0.9156, 0.8197, 0.5681], ["O", 0.5238, 0.4718, 0.6982], ["In", 0.0469, 0.3024, 0.3621], ["Si", 0.6276, 0.4649, 0.3663], ["Si", 0.7935, 0.2918, 0.0028], ["Si", 0.2122, 0.5598, 0.6181], ["O", 0.3454, 0.9461, 0.0941], ["O", 0.188, 0.1942, 0.6563], ["O", 0.5689, 0.7947, 0.948], ["O", 0.5546, 0.8406, 0.7257], ["O", 0.4113, 0.6893, 0.8238], ["O", 0.9825, 0.2613, 0.6135], ["O", 0.966, 0.5479, 0.0703], ["O", 0.3012, 0.5207, 0.9087], ["O", 0.3898, 0.8982, 0.8589], ["O", 0.1343, 0.6473, 0.9404], ["In", 0.6975, 0.8808, 0.3183], ["In", 0.4891, 0.522, 0.8751], ["In", 0.4589, 0.8602, 0.1924], ["Si", 0.5841, 0.7688, 0.6118], ["O", 0.5435, 0.5034, 0.4701], ["O", 0.4942, 0.6695, 0.6021], ["O", 0.0392, 0.0521, 0.1129], ["O", 0.6323, 0.3293, 0.3781], ["O", 0.9222, 0.9983, 0.9018], ["O", 0.2859, 0.3256, 0.8108], ["In", 0.5005, 0.0871, 0.6445], ["In", 0.0999, 0.8425, 0.5995], ["O", 0.1304, 0.5371, 0.5104], ["O", 0.4748, 0.1513, 0.9886], ["In", 0.8644, 0.8059, 0.8188], ["Si", 0.823, 0.0746, 0.3064], ["Si", 0.5461, 0.5949, 0.1516], ["Si", 0.2612, 0.1979, 0.7699], ["O", 0.2053, 0.6942, 0.6519], ["O", 0.8202, 0.3596, 0.8856], ["O", 0.4869, 0.6958, 0.2199], ["O", 0.9015, 0.6513, 0.8995]]}, "structure_after_r2scan": {"lattice_angstrom": [[11.732, -0.072, -0.078], [-0.072, 12.01, 0.13], [-0.078, 0.13, 11.528]], "sites_fractional": [["O", 0.5736, 0.4922, 0.2331], ["In", 0.3535, 0.051, 0.951], ["In", 0.2087, 0.7582, 0.8191], ["In", 0.1097, 0.4383, 0.1187], ["Si", 0.9952, 0.1715, 0.146], ["O", 0.3864, 0.143, 0.7582], ["O", 0.9185, 0.4033, 0.4387], ["O", 0.7107, 0.1834, 0.9678], ["Si", 0.6698, 0.7834, 0.0316], ["O", 0.3487, 0.8382, 0.364], ["O", 0.8116, 0.9815, 0.2006], ["Si", 0.4716, 0.5394, 0.577], ["In", 0.6829, 0.4041, 0.7688], ["O", 0.1003, 0.1756, 0.4504], ["O", 0.182, 0.8308, 0.2072], ["O", 0.7733, 0.9248, 0.7332], ["O", 0.1326, 0.8658, 0.4286], ["O", 0.172, 0.8874, 0.9628], ["O", 0.1251, 0.4518, 0.3063], ["In", 0.9338, 0.9264, 0.0751], ["Si", 0.1049, 0.5647, 0.3781], ["Si", 0.3217, 0.5954, 0.042], ["In", 0.8559, 0.9922, 0.5881], ["In", 0.0907, 0.9885, 0.8221], ["O", 0.7683, 0.7553, 0.3885], ["O", 0.0786, 0.2738, 0.184], ["Si", 0.2174, 0.4343, 0.8567], ["O", 0.0258, 0.8215, 0.7716], ["O", 0.8122, 0.9965, 0.4151], ["In", 0.7778, 0.0638, 0.8402], ["O", 0.7133, 0.74, 0.6132], ["Si", 0.4831, 0.8157, 0.8326], ["O", 0.8105, 0.1429, 0.6809], ["O", 0.5616, 0.316, 0.8616], ["O", 0.1771, 0.4939, 0.7363], ["O", 0.6225, 0.8634, 0.1305], ["Si", 0.8738, 0.527, 0.422], ["O", 0.7646, 0.3766, 0.0984], ["Si", 0.0751, 0.1676, 0.5858], ["O", 0.6737, 0.654, 0.0928], ["Si", 0.2104, 0.8008, 0.3433], ["O", 0.786, 0.8378, 0.9847], ["Si", 0.234, 0.8465, 0.0794], ["Si", 0.0056, 0.6588, 0.9958], ["O", 0.9197, 0.1643, 0.2698], ["O", 0.3121, 0.7335, 0.0525], ["O", 0.7458, 0.5195, 0.3662], ["O", 0.404, 0.9921, 0.5268], ["Si", 0.8177, 0.7324, 0.5171], ["Si", 0.6702, 0.208, 0.4232], ["O", 0.602, 0.0982, 0.8052], ["O", 0.2566, 0.53, 0.1386], ["O", 0.195, 0.6661, 0.3537], ["O", 0.9727, 0.5991, 0.3502], ["O", 0.8025, 0.2158, 0.4734], ["Si", 0.8411, 0.2562, 0.6032], ["O", 0.6938, 0.1408, 0.3027], ["O", 0.522, 0.9576, 0.3134], ["O", 0.8606, 0.6053, 0.5359], ["O", 0.6647, 0.5435, 0.8728], ["O", 0.5609, 0.8452, 0.4832], ["O", 0.5936, 0.1469, 0.5187], ["O", 0.3344, 0.5259, 0.5739], ["O", 0.9963, 0.7699, 0.0696], ["O", 0.4651, 0.5824, 0.0505], ["O", 0.0292, 0.0416, 0.63], ["O", 0.7705, 0.364, 0.6309], ["In", 0.7995, 0.5192, 0.996], ["Si", 0.5752, 0.1909, 0.9079], ["Si", 0.4503, 0.9155, 0.4292], ["O", 0.2167, 0.9107, 0.7224], ["O", 0.9111, 0.2134, 0.0418], ["O", 0.2055, 0.1227, 0.8774], ["O", 0.1255, 0.3978, 0.9482], ["O", 0.9133, 0.8232, 0.5599], ["O", 0.5211, 0.4778, 0.6938], ["In", 0.0338, 0.3063, 0.3631], ["Si", 0.622, 0.4601, 0.3629], ["Si", 0.8015, 0.2878, 0.0042], ["Si", 0.2083, 0.5616, 0.6175], ["O", 0.3336, 0.944, 0.1013], ["O", 0.1863, 0.1999, 0.6616], ["O", 0.5835, 0.7718, 0.9217], ["O", 0.5427, 0.8506, 0.7085], ["O", 0.3998, 0.7067, 0.8199], ["O", 0.9794, 0.2602, 0.6149], ["O", 0.9728, 0.5461, 0.0746], ["O", 0.3172, 0.5224, 0.916], ["O", 0.4193, 0.9186, 0.8768], ["O", 0.1303, 0.6476, 0.9372], ["In", 0.6906, 0.8839, 0.31], ["In", 0.4912, 0.5532, 0.8559], ["In", 0.4534, 0.8521, 0.1861], ["Si", 0.5811, 0.7736, 0.6018], ["O", 0.5349, 0.504, 0.4608], ["O", 0.4957, 0.6705, 0.596], ["O", 0.0462, 0.0525, 0.1221], ["O", 0.6237, 0.3278, 0.3811], ["O", 0.9315, 1.0, 0.9037], ["O", 0.2905, 0.327, 0.8186], ["In", 0.5004, 0.0744, 0.6494], ["In", 0.0997, 0.8443, 0.5982], ["O", 0.1197, 0.5296, 0.515], ["O", 0.4849, 0.148, 0.0013], ["In", 0.86, 0.7999, 0.8176], ["Si", 0.8157, 0.0783, 0.2991], ["Si", 0.5547, 0.6057, 0.161], ["Si", 0.2665, 0.2024, 0.7746], ["O", 0.1962, 0.6925, 0.6459], ["O", 0.8234, 0.364, 0.8876], ["O", 0.503, 0.6983, 0.2407], ["O", 0.8948, 0.6479, 0.9019]]}, "run_times": ["r²SCAN and HSE06 on the channel's crystal in our DFT code (8 atoms): 8 s on 16 vCPUs (Intel Xeon).", "melt, quench and vibrations of the glass with PET-MAD, 6 runs (112 atoms): 920 to 2,417 s each on 4 vCPUs (AMD EPYC, Intel Xeon).", "r²SCAN relaxation of the glass in our DFT code, 6 runs (112 atoms): 175 to 340 s each on 16 vCPUs (AMD EPYC, Intel Xeon).", "levels of the glass in our DFT code, once with HSE06 and twice with dielectric-dependent PBE0, 6 runs (112 atoms): 229 to 602 s each on 16 vCPUs (AMD EPYC, Intel Xeon).", "melt and quench of the insulator on the channel with PET-MAD, 10 runs (292 atoms): 1,297 to 2,616 s each on 16 vCPUs (AMD EPYC).", "r²SCAN relaxation of the stack in our DFT code, 10 runs (388 atoms): 229 to 1,146 s each on 16 vCPUs (AMD EPYC, Intel Xeon)."]}